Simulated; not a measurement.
{"property": "XPS core-level shifts at a defect", "host": "monoclinic ZrO₂", "formula": "ZrO2", "space_group": "P2_1/c", "defect": "Ga on a site of Zr next to an interstitial F", "symbol": "Ga_Zr–F_i(-2)", "charge": -2, "series": ["Core-level shifts of F in monoclinic ZrO₂", "Core-level shifts of Ga in monoclinic ZrO₂", "Core-level shifts of the host's atoms around a guest on a site of Zr next to an interstitial F in monoclinic ZrO₂"], "method": "Every value is calculated by DFT, and not measured, in the plane-wave PAW program VASP 6.6.1. The cell has 144 sites, on a lattice from r²SCAN in our DFT code, with one mean-value k-point, a cutoff of 410 eV, a finer grid for the density than usual and the PAW files F, Ga_d_GW, O and Zr_sv. The start is the lowest state of this charge in an earlier search of many sites, shapes and spins, in r²SCAN and HSE06. Its relaxation is in the meta-GGA r²SCAN, as a closed shell. That state's bonds, charges and core levels are used to choose at most three atoms, within 5.5 Å of the defect. On that structure, r²SCAN, the screened hybrid HSE06 and the GGA PBEsol give each one's binding energy as the difference of two total energies (ΔSCF), without and with a whole core hole. Its electron leaves the cell, the valence electrons relax, and the atoms and the other core electrons are held. The hole has no spin, and there is no spin–orbit coupling. Such an energy holds a constant of the PAW file, so only its shift is given, from a reference in the same supercell. Our own code aligns each cell with the perfect one by its far atoms' core levels, and takes out the potential of a charged defect's images, as Kumagai and Oba's point charges (Phys. Rev. B 89, 195205) in the crystal's calculated static permittivity. Bader charges are from critic2, with the smooth valence density summed in the whole density's basins, so they can differ from all-electron ones. The warm-ups start from neutral atoms' density, which in a charged cell draws a harmless warning from VASP's mixer (BRMIX).", "definitions": "A positive shift is to a higher binding energy. It's that between two peaks of one sample, with one Fermi level, in the limit of few defects. A defect that moves the Fermi level also moves all the peaks together, which isn't counted. A charged defect's own potential is counted, with no screening by free carriers or by a nearby defect of the other sign. The initial-state part is from the Kohn–Sham core level in the ground state, and the screening part is the rest, which is negative where the electrons screen the hole better than at the reference. The final state is the one that an SCF with a closed shell reached, and there are no satellites, widths or intensities. Few atoms lie beside a dilute defect, so a shift doesn't show that its peak could be seen. A small v is a vacancy.", "lab_check": "This method missed its lab check, whose mark was a mean miss of 25%. On 36 shifts of a host's atom with one or two known bonds changed, r²SCAN's mean miss was 0.63 eV, or 56% of the measured shifts' mean size (59% in HSE06 and 52% in PBEsol). Of the 34 that were measured at 0.3 eV or more, it gave 33 the right sign and 1 almost no shift, but it gave the smaller shift of Si–H in silicon the wrong sign. All are lines of O, C, Si, Ge or As, so no metal's line was checked, and none was measured at a lone defect in a bulk crystal. They are of the same bond at a surface, at an interface or in a film, where its strain, screening and charge differ. Our shift was too large in 13 of the 14 where our defect was charged (mostly O–H), and too small in 15 of the 22 where it was neutral. On 6 shifts between two forms of a guest, mostly in heavily doped or implanted samples, r²SCAN's mean miss was 2.55 eV (89%), with every sign right. Most of that miss is from two shifts in SiO₂ between forms of opposite charge, which it made about 2.5 times too large.", "known_error": "In our tests in r²SCAN, a cell about twice as large moved 35 shifts at 16 charged defects by a mean 0.02 eV (1.5% of their mean size) and at most 0.08, and 12 shifts at 6 neutral ones by a mean 0.04 eV (6%) and at most 0.15, at a deep defect in silicon. A cutoff of 600 eV with harder PAW files for the light elements moved 20 shifts by a mean 0.01 eV (0.7%). Like atoms' core levels in the perfect cells differ by up to 0.04 eV, and mostly by under 0.01, so a shift of under 0.1 eV means little. Searching 61 defects again, with three times the random moves, found a lower state at 7 of their 183 stable charges (4%).", "lines": [{"line": "F 1s", "atom": "F2", "which": "the defect's own F", "neighbours_in_r²SCAN": "3 Zr at 2.17 to 2.46 Å, 7 O at 2.38 to 2.80 Å and 1 Ga at 2.69 Å", "Bader_charge_in_r²SCAN_e": -0.8, "against": "the line of F_O(+1) in the same crystal", "shift_eV": {"r²SCAN": -1.83, "HSE06": -1.91, "PBEsol": -1.75}, "agreement_between_methods": "The three methods agree on the sign. They span 0.16 eV, or 9% of their mean size.", "parts_in_r²SCAN_eV": {"initial_state": -1.68, "screening": -0.15}, "alignment_and_images_included_in_r²SCAN_eV": -0.5, "reference_sites_in_r²SCAN": [{"neighbours": "3 Zr at 2.17 to 2.30 Å and 6 O at 2.50 to 2.80 Å", "Bader_charge_e": -0.81}]}, {"line": "Ga 2p", "atom": "Ga3", "which": "the defect's own Ga", "neighbours_in_r²SCAN": "5 O at 1.91 to 2.30 Å", "Bader_charge_in_r²SCAN_e": 1.96, "against": "the line of Ga_Zr(-1) in the same crystal", "shift_eV": {"r²SCAN": 0.03, "HSE06": 0.02, "PBEsol": 0.05}, "agreement_between_methods": "The three methods agree that it's within 0.1 eV of zero. They span 0.03 eV.", "parts_in_r²SCAN_eV": {"initial_state": 0.04, "screening": -0.01}, "alignment_and_images_included_in_r²SCAN_eV": -0.09, "reference_sites_in_r²SCAN": [{"neighbours": "6 O at 1.93 to 2.25 Å", "Bader_charge_e": 1.99}]}, {"line": "O 1s", "atom": "O5", "which": "the O whose bonds the defect changes most, or one of several such, which is on or near a site of its own, 1.9 Å from the nearest part of the defect", "neighbours_in_r²SCAN": "1 Ga at 1.91 Å, 2 Zr at 2.07 to 2.08 Å and 1 F at 2.38 Å", "Bader_charge_in_r²SCAN_e": -1.28, "against": "the line of O on the same kind of site in the perfect crystal", "shift_eV": {"r²SCAN": -0.35, "HSE06": -0.36, "PBEsol": -0.33}, "shift_from_the_mean_line_of_all_its_sites_eV": {"r²SCAN": -0.57, "HSE06": -0.61, "PBEsol": -0.55}, "agreement_between_methods": "The three methods agree on the sign. They span 0.03 eV, or 9% of their mean size.", "parts_in_r²SCAN_eV": {"initial_state": -0.42, "screening": 0.07}, "alignment_and_images_included_in_r²SCAN_eV": -0.33, "reference_sites_in_r²SCAN": [{"share": 0.5, "neighbours": "4 Zr at 2.15 to 2.27 Å", "Bader_charge_e": -1.36, "shift_from_the_mean_eV": 0.22}, {"is_this_atom's": true, "share": 0.5, "neighbours": "3 Zr at 2.05 to 2.16 Å", "Bader_charge_e": -1.3, "shift_from_the_mean_eV": -0.22}]}], "structure_in_r²SCAN": {"shape": "One O lies between the sites, with 3 Zr at 2.04 to 2.35 Å, 1 F at 2.40 Å and 3 O at 2.43 to 2.64 Å. One F lies between the sites, with 3 Zr at 2.17 to 2.46 Å, 7 O at 2.38 to 2.80 Å and 1 Ga at 2.69 Å. One Ga lies on a 7-fold site of Zr, with 5 O at 1.91 to 2.30 Å. A 3-fold site of O is empty, 1.29 Å from the O, 1.26 Å from the F and 2.36 Å from the Ga. The empty site of O is of kind 2 of 2, which has 3 Zr at 2.05 to 2.16 Å in the perfect crystal.", "largest_force_eV_per_Å": 0.03, "triplet_above_the_closed_shell_at_this_structure_and_k_point_eV": 4.12, "nearest_and_most_shifted_atoms": {"columns": "atom, x, y and z (Å from the defect's middle), Bader charge (e), and initial-state shift (eV; F 1s, Ga 2p, O 1s and Zr 3d) from its own site in the perfect crystal, or for one of the defect's own atoms from its reference", "rows": ["O1 0.257 0.434 -1.514 -1.28 -1.08", "F2 -0.746 -1.015 0.119 -0.80 -1.68", "Ga3 0.604 0.618 1.772 +1.96 +0.04", "Zr4 -1.564 0.954 -0.752 +2.67 -0.15", "O5 -0.534 -0.745 2.478 -1.28 -0.42", "O6 -0.922 1.581 1.141 -1.30 -0.11", "O7 1.309 1.997 2.926 -1.34 -0.15", "O8 1.894 -0.357 0.664 -1.35 -0.23", "Zr9 0.948 -1.516 -1.140 +2.67 -0.26", "O10 1.854 -0.523 3.331 -1.34 -0.62", "Zr11 1.366 0.584 -3.576 +2.66 -0.27", "O12 -3.047 -0.499 0.570 -1.34 -0.53", "O13 0.455 -1.227 -3.279 -1.28 -0.49", "O14 -0.608 -2.822 -1.534 -1.29 -0.37", "Zr15 -2.152 -1.907 1.927 +2.68 -0.06", "O16 1.797 2.305 0.281 -1.32 -0.65", "O17 -0.769 2.784 -1.321 -1.29 -0.49", "Zr18 0.212 -1.540 4.250 +2.65 -0.50", "O19 -3.336 2.152 0.323 -1.37 -0.50"]}, "references": {"F_O(+1)": "One F lies on a 3-fold site of O, with 3 Zr at 2.17 to 2.30 Å and 6 O at 2.50 to 2.80 Å. The site of O that holds F is of kind 2 of 2, which has 3 Zr at 2.05 to 2.16 Å in the perfect crystal.", "Ga_Zr(-1)": "One Ga lies on a 7-fold site of Zr, with 6 O at 1.93 to 2.25 Å."}, "primitive_cell_Å": ["5.1534 0.0000 -0.0098", "0.0000 5.2249 0.0000", "-0.8617 0.0000 5.2606"], "supercell_matrix": [[-1, -2, -1], [1, -2, 1], [-2, 1, 1]], "nearest_image_Å": 12.5}, "run_times": ["r²SCAN relaxation in VASP, with core levels and a triplet's single point, 3 runs (144 to 145 atoms): 1,051 to 1,202 s each on 16 vCPUs (AMD EPYC).", "r²SCAN relaxation of the perfect cell in VASP, with core levels (144 atoms): 244 s on 16 vCPUs (Intel Xeon).", "r²SCAN single point in VASP, and its Bader charges in critic2, 4 runs (144 to 145 atoms): 414 to 491 s each on 16 vCPUs (AMD EPYC).", "r²SCAN single points without a core hole and with each, in VASP, from a semilocal warm-up, 4 runs (144 to 145 atoms): 432 to 782 s each on 16 vCPUs (AMD EPYC, Intel Xeon).", "HSE06 single point without a core hole, in VASP, from a semilocal warm-up, 4 runs (144 to 145 atoms): 681 to 1,491 s each on 16 vCPUs (AMD EPYC, Intel Xeon).", "HSE06 single point with a core hole, in VASP, from a semilocal warm-up, 7 runs (144 to 145 atoms): 877 to 1,654 s each on 16 vCPUs (AMD EPYC, Intel Xeon).", "PBEsol single points without a core hole and with each, in VASP, from a semilocal warm-up, 4 runs (144 to 145 atoms): 218 to 558 s each on 16 vCPUs (AMD EPYC).", "PBEsol single point without a core hole, in VASP, from a semilocal warm-up (144 atoms): 203 s on 16 vCPUs (AMD EPYC)."]}